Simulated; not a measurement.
{"formula": "Mn6Ge2CN", "space_group": "P-4m2", "property": "electric field gradients and quadrupole couplings", "method": {"name": "r²SCAN", "program": "dft", "known_error": "In our tests on 74 crystals, none a known magnet or with a U, 83 quadrupole couplings lay typically 10% from the measured ones, but small ones can be far off, and in four salts with nearly degenerate d orbitals Fe's Mössbauer splittings were mostly 1.6 to 3 times too large."}, "notes": ["The gradients are for atoms at rest. Vzz is the tensor's principal value of largest size. A coupling is the size of eQVzz/h, for the isotope's tabulated quadrupole moment Q (Stone, IAEA, INDC(NDS)-0833, 2021). A site's number counts its element's sites in the structure's order.", "The gradients are those of the magnetic state, whose order, uneven filling of the orbitals or slight distortion can give a site a gradient or an asymmetry that the structure's symmetry forbids. Where it makes a site's atoms differ, the largest is given. An NQR line leaves out the hyperfine field of that order, which would split it.", "The remaining notes are on the crystal's structure and ground state.", "A non-collinear magnetic order, of which none was calculated, may be lower.", "r²SCAN can give a metal moments that are too large, or that the real one lacks, and can choose the wrong order.", "r²SCAN's large moments on Mn made several metals' volumes over 5% too large in our tests."], "caution": "Some of these results are doubtful; see the notes after them.", "structure": {"cell": {"a": 4.042, "c": 7.865}, "sites": [["Mn", "2e", 0, 0, 0.2497], ["Mn", "2g", 0, 0.5, 0.0179], ["Mn", "2g", 0, 0.5, 0.4826], ["Ge", "2f", 0.5, 0.5, 0.2468], ["C", "1a", 0, 0, 0], ["N", "1d", 0, 0, 0.5]], "relaxed_in": "r²SCAN", "starting_structure": "a calculated one from the Alexandria database"}, "values": {"sites": {"Mn1": {"Vzz_1e21_V_per_m2": -9.49, "asymmetry": 0.55, "Vzz_axis": "along c (along its bonds to C and N)", "isotope": "55Mn", "quadrupole_coupling_size_MHz": 75.7, "highest_NQR_line_MHz": 21.6}, "Mn2": {"Vzz_1e21_V_per_m2": -10.8, "asymmetry": 0.06, "Vzz_axis": "at right angles to c (towards a neighbouring C)", "isotope": "55Mn", "quadrupole_coupling_size_MHz": 85.8, "highest_NQR_line_MHz": 25.7}, "Mn3": {"Vzz_1e21_V_per_m2": -7.06, "asymmetry": 0.07, "Vzz_axis": "at right angles to c (towards a neighbouring N)", "isotope": "55Mn", "quadrupole_coupling_size_MHz": 56.3, "highest_NQR_line_MHz": 16.9}, "Ge": {"Vzz_1e21_V_per_m2": 5.15, "asymmetry": 0.24, "isotope": "73Ge", "quadrupole_coupling_size_MHz": 24.4, "highest_NQR_line_MHz": 4.05}, "C": {"Vzz_1e21_V_per_m2": -0.12, "asymmetry": 0.0}, "N": {"Vzz_1e21_V_per_m2": -0.63, "asymmetry": 0.0, "isotope": "14N", "quadrupole_coupling_size_MHz": 0.31, "highest_NQR_line_MHz": 0.232}}}, "ground_state": {"method": "r²SCAN", "program": "dft", "energy_above_hull_meV_per_atom": 11, "magnetic_order": "antiferromagnetic"}, "notes_on_the_results": {"notes": ["By Löwdin's projections, Mn1's d orbitals hold 5.58 electrons, and dxy + dx²−y² − (dxz + dyz)/2 − dz² is +0.07, with z along the axis of Vzz; Mn2's d orbitals hold 5.63 electrons, and dxy + dx²−y² − (dxz + dyz)/2 − dz² is −0.04, with z along the axis of Vzz; Mn3's d orbitals hold 5.60 electrons, and dxy + dx²−y² − (dxz + dyz)/2 − dz² is +0.07, with z along the axis of Vzz. These counts move charge from anions to cations, so they compare only between sites with like neighbours, and to about 0.03 electron. A positive imbalance makes Vzz more positive, but uneven p orbitals, which aren't counted, often outweigh it.", "At Ge, C and N, a coarser mesh of k-points may change the gradient by up to a quarter, or by 0.04 × 10²¹ V/m² where it is small.", "The remaining notes are on the crystal's structure and ground state.", "The crystal's relaxation began in space group P4/mmm with 10 atoms in the primitive cell, and didn't keep that symmetry.", "Against the structure on which the magnetic orders were first compared, the lowest one's relaxation strains the crystal by up to 2.8% and shifts atoms by up to 0.14 Å."]}, "run_times": {"this_property": ["r²SCAN single point with electric field gradients, 2 runs (10 atoms, spin-polarised): 79 s (1,440 k-points) and 2.7 min (3,072 k-points) on 16 vCPUs (AMD EPYC).", "r²SCAN single point (10 atoms, 648 k-points, spin-polarised): 1.8 min on 16 vCPUs (Intel Xeon).", "Together these used 93 vCPU-minutes."]}}